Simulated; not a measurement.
{"formula": "Bi2S3", "space_group": "Pnma", "property": "the gap in a hybrid that is tuned to an exact condition in this crystal", "method": {"name": "an optimally tuned hybrid, starting from the crystal as relaxed in r²SCAN+rVV10", "program": "Our DFT code; Quantum ESPRESSO 7.5 and the patched development version 8.0dev_s227 for the tuning; Wannier90 4.0.3", "run_in": "an optimally tuned hybrid with spin–orbit coupling", "in_general": "It is a PBE-based variant of Wing et al.'s hybrid (arXiv:2012.03278). Exact exchange has a share 1/ε∞ at long range. At short range it is tuned until removing an electron from a valence Wannier function costs its level's depth. Elements beyond Ni bring spin–orbit coupling. On 16 simple solids' measured cells, ours missed measured gaps by 0.13 eV on average, 0.4 at worst, allowing for omitted zero-point motion. Quantum ESPRESSO gives the energies, Wannier90 the function, pydefect the images' term and our DFT code the bands. Our own scripts find the share and the function's level and spread, and take spin–orbit coupling and off-mesh edges from a simpler hybrid.", "caveats": ["With r²SCAN's permittivity in place of a hybrid's, this version's gaps lay 0.1 eV under the published method's on average in 16 solids, and 0.3 eV under at most."]}, "notes": ["The crystal as relaxed in r²SCAN+rVV10 was calculated, with no atom moved, in a hybrid based on PBE whose share of exact exchange changes smoothly with the distance between electrons, from one value to another, and is half-way at 1.3 Å. That distance, set by a range parameter of 0.2 per bohr, is held fixed. Quantum ESPRESSO and Wannier90 tuned the share, and our DFT code gave the bands.", "The share at short range was tuned on a Wannier function of the topmost isolated valence bands (9 per formula unit), the one whose mean level was highest in a first trial. Its centre is at S, and its spread is 3.13 Å².", "None of the solids behind this hybrid's stated error has an element beyond Ba, so its error here may be larger."], "values": {"band_gap_by_the_optimally_tuned_hybrid_in_eV": 1.42, "excess_of_the_least_direct_gap_over_the_band_gap_by_the_optimally_tuned_hybrid_in_eV": 0.04, "tuned_share_of_exact_exchange_at_short_range_in_%": 19.5, "spread_of_the_Wannier_function_that_it's_tuned_on_in_Å²": 3.13}, "structure": {"cell": {"a": 11.361, "b": 3.987, "c": 11.076}, "sites": [["Bi", "4c", 0.0132, 0.25, 0.1742], ["Bi", "4c", 0.3393, 0.25, 0.9672], ["S", "4c", 0.0491, 0.25, 0.6286], ["S", "4c", 0.2141, 0.25, 0.3067], ["S", "4c", 0.3784, 0.25, 0.5573]], "relaxed_in": "r²SCAN+rVV10", "starting_structure": "a measured one from the Crystallography Open Database"}, "notes_on_the_results": {"notes": ["At long range the share is 8.4%, the inverse of the electronic permittivity, which by perturbation theory in r²SCAN is 11.9, the mean of the principal values 9.6, 12.9 and 13.1.", "In exact theory, taking an electron out of the highest filled level costs just that level's depth. A solid's bands are too spread out to show whether a hybrid obeys this, so it is asked of the function. In a cell of 60 atoms, with 0.15 eV added for the hole's periodic images, taking the electron out cost 0.01 eV more than the depth at a share of 19%, and 0.07 eV less than the depth at a share of 23%. A straight line through those gives the tuned share, 19.5%. An error of a tenth in the images' term would move that by 0.8 points.", "Band gap in the tuned hybrid, with spin–orbit coupling: 1.42 eV, indirect, from a point near k = (0.33, 0, 0) to a point near k = (0, 0, 0.18). At their nearest, the two edges' k-points lie 0.21 Å⁻¹ apart. The least direct gap is 1.46 eV, at a point near k = (0, 0, 0.18). Without the coupling the band gap is 1.93 eV. The change that the coupling makes was found on a coarser k-mesh. Here k is in the reciprocal axes of the conventional cell."]}, "run_times": {"this_calculation": ["Our DFT code, r²SCAN DFPT permittivity and Born charges with their ground state (20 atoms, 32 k-points, 160-point k-mesh for the field's response in a reduced basis): 20 min on 16 vCPUs (Intel Xeon).", "pydefect, image-charge correction: 2 s on 4 vCPUs (Intel Xeon).", "Our DFT code, PBE-based global hybrid single point with band energies (20 atoms, 24 k-points, bands at 8 k-points): 2.4 min on 32 vCPUs (AMD EPYC).", "Our DFT code, PBE-based global hybrid single point with band energies (20 atoms, 12 k-points, bands at 8 k-points): 2.4 min on 16 vCPUs (AMD EPYC).", "Our DFT code, range-separated hybrid single point (20 atoms, 24 k-points): 40 s on 32 vCPUs (AMD EPYC).", "Our DFT code, range-separated hybrid single point (20 atoms, 12 k-points): 75 s on 16 vCPUs (AMD EPYC).", "Our DFT code, r²SCAN+SOC single point with band energies (20 atoms, 12 k-points, with a search for the band edges over many further k-points): 24 min on 16 vCPUs (Intel Xeon).", "Our DFT code, PBE-based global hybrid+SOC single point with band energies (20 atoms, 12 k-points, bands at 3 k-points): 31 min on 32 vCPUs (AMD EPYC)."]}}